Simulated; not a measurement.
{"formula": "Mn2Cu3Ge", "space_group": "P6_3/mmc", "property": "orbital make-up of the electronic states", "method": {"name": "r²SCAN, with Löwdin's projections of the states", "program": "our DFT code", "known_error": "In our tests on 61 crystals, our DFT code and VASP agreed within 0.05 eV on a centre and 1 point on a share nine times in ten, but another choice of orbitals often changes a share by 10 to 60% of itself, and typically moves a centre by 0.1 eV, or by 0.3 for an early metal's d and 0.7 for a metal's p."}, "notes": ["Our DFT code projects the states on free atoms' orbitals, made orthogonal by Löwdin's method, and our own script averages over energy, so counts and shares are approximate.", "A shell's centre is the mean energy of the middle 80% of its filled states, over all its element's atoms, and its marks are the means around their 10% and 90% points. Its count includes its share of the bonds, so a formally empty shell has one too.", "Energies are from the Fermi level, and states are counted down to −12 eV, or −17 for Ge 4s and Ge 4p. A shell may have gaps between its marks, so its centre is a mean and needn't be a level. Weight in a distant band can pull a mark far out, and the centre too.", "Densities of states are of both spins, and are converged to about 5%, except beside narrow peaks and in dips. Those at the Fermi level are averaged over about 0.1 eV, so beside a steep edge they take in its tail.", "The rest of the states lies in shells that aren't named, such as most elements' outer s, or in no orbital, as between the atoms. Most metals' empty p shells aren't projected on, so their neighbours' counts and shares take in part of that weight.", "The remaining notes are on the crystal's structure and ground state.", "r²SCAN can give a metal moments that are too large, or that the real one lacks, and can choose the wrong order.", "r²SCAN's large moments on Mn made several metals' volumes over 5% too large in our tests."], "caution": "The crystal's structure or ground state is in some doubt; see the notes after the results.", "values": {"filled_shells": {"Mn 3d": {"electrons_per_atom": 5.5, "centre_eV": -3.47, "lower_mark_eV": -4.9, "upper_mark_eV": -1.6}, "Cu 3d": {"electrons_per_atom": 9.7, "centre_eV": -3.54, "lower_mark_eV": -4.9, "upper_mark_eV": -2.3}, "Ge 4s": {"electrons_per_atom": 1.6, "centre_eV": -9.5, "lower_mark_eV": -11.4, "upper_mark_eV": -2.5}, "Ge 4p": {"electrons_per_atom": 3.7, "centre_eV": -4.14, "lower_mark_eV": -7.1, "upper_mark_eV": -0.8}}, "states_at_the_fermi_level_per_eV_per_atom": 0.34, "mean_states_per_eV_per_atom_in_ranges_from_the_fermi_level": {"−1.5 to 0 eV": 0.43, "−0.3 to 0 eV": 0.34, "0 to 0.3 eV": 0.37, "0 to 1.5 eV": 0.52}, "shares_at_the_fermi_level_percent": {"Mn 3d": 40, "Ge 4p": 15, "Cu 3d": 13, "Ge 4s": 1, "the rest": 32}, "states_at_the_fermi_level_per_eV_per_atom_of_its_element": {"Mn 3d": 0.41, "Cu 3d": 0.087, "Ge 4s": 0.02, "Ge 4p": 0.31}}, "structure": {"cell": {"a": 4.882, "c": 7.794}, "sites": [["Mn", "4f", "1/3", "2/3", 0.0624], ["Cu", "6h", 0.8286, 0.6572, 0.25], ["Ge", "2a", 0, 0, 0]], "relaxed_in": "r²SCAN", "starting_structure": "a calculated one from the Materials Cloud three-dimensional crystals database, as copied in the data set Massive Atomic Diversity"}, "ground_state": {"method": "r²SCAN", "program": "our DFT code", "energy_above_hull_meV_per_atom": 0, "magnetic_order": "antiferromagnetic"}, "notes_on_the_results": {"notes": ["Within 1.5 eV of the Fermi level the density of states, per eV and atom and averaged over about 0.1 eV, is highest (0.97) at the upper end of that range. Within 1.5 eV of the Fermi level it is lowest (0.28) at +0.45 eV.", "The remaining notes are on the crystal's structure and ground state.", "In its magnetic order, a distortion strains the crystal by up to 0.7% and shifts atoms by up to 0.03 Å, which is averaged out in the structure that is given."]}, "run_times": {"this_property": ["Our DFT code, r²SCAN single point with density of states (24 atoms, 160 k-points, 1,008-point k-mesh for the density of states, spin-polarised): 1.8 min on 16 vCPUs (AMD EPYC)."]}}